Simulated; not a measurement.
{"formula": "CsLiBeH4", "space_group": "P2_1/m", "property": "effective masses", "method": {"name": "r²SCAN without spin–orbit coupling or phonons, as the bare bands' conductivity masses, averaged over each edge's carriers at 300 K", "program": "The DFT code and BoltzTraP2 26.3.1", "known_error": "In our tests against HSE06 with spin–orbit coupling, r²SCAN's mean masses were 8% off for the electrons of 12 semiconductors and 13% off for the holes of nine, which were mostly too light."}, "notes": ["A carrier's mass is the harmonic mean over directions.", "The distance to the next band is the least at one k-point, among the states within 0.1 eV of the edge.", "Values are capped at 50 mₑ. A heavier mass is only rough, and the interpolation's noise can make it far too light.", "Coordinates of k are in the reciprocal axes of the conventional cell.", "The remaining notes are on the crystal's structure and ground state.", "The gap in r²SCAN is typically 20 to 30% too narrow, by our tests."], "caution": "Some of these results are doubtful; see the notes after them.", "values": {"electron_mass_mₑ": 0.8, "electron_masses_by_direction_mₑ": {"at 4° from [10−1]": 0.72, "at 31° from the normal to the bc plane": 0.83, "along b": 0.85}, "electron_density_of_states_mass_mₑ": 2.3, "effective_density_of_conduction_states_at_300_K_per_cm3": 8.8e+19, "conduction_bottom_at": "zone-boundary point k = (0.5, 0, −0.5)", "distance_to_the_next_conduction_band_eV": 0.32, "hole_mass_mₑ": 1.9, "hole_masses_by_direction_mₑ": {"along b": 0.73, "along a": 4.2, "normal to the ab plane": "over 50"}, "hole_density_of_states_mass_mₑ": 3.7, "effective_density_of_valence_states_at_300_K_per_cm3": 1.8e+20, "valence_top_at": "zone-boundary point k = (0, 0, 0.5)", "distance_to_the_next_valence_band_eV": 0.3}, "structure": {"cell": {"a": 4.71, "b": 5.005, "c": 9.115, "beta": 92.16}, "sites": [["Cs", "2e", 0.2166, 0.25, 0.3185], ["Li", "2e", 0.6557, 0.25, 0.9827], ["Be", "2e", 0.2215, 0.25, 0.8151], ["H", "2e", 0.2418, 0.25, 0.6564], ["H", "2e", 0.929, 0.25, 0.8507], ["H", "4f", 0.3665, 0.0205, 0.8767]], "relaxed_in": "r²SCAN", "starting_structure": "a calculated one from the Alexandria database"}, "ground_state": {"method": "r²SCAN", "program": "dft", "energy_above_hull_meV_per_atom": 3, "magnetic_order": "none"}, "notes_on_the_results": {"notes": ["Holes, whose edge lies at the zone-boundary point k = (0, 0, 0.5): 0.73 mₑ along b, 4.15 along a and 240 normal to the ab plane, with a harmonic mean of 1.86. Their density-of-states mass, with all bands and valleys, is 3.65 mₑ. At the edge's own wavevector, the next band lies 0.42 eV lower. Among the states within 0.1 eV of the edge, that vertical distance falls to about 0.30 eV.", "HSE06 puts the conduction bottom near k = (0.33, 0.3, 0.05), so the electrons' masses may differ from these."]}, "run_times": {"this_property": ["r²SCAN single point with band energies, 5 runs (14 atoms, 48 k-points): from 4 s (bands at 76 k-points) to 7 s (bands at 320 k-points) on 16 vCPUs, summing to 27 s.", "BoltzTraP2, band interpolation and Boltzmann transport (14 atoms, 4 bands, 595 irreducible k-points): 8 s on 4 vCPUs (AMD EPYC).", "Together these used 7.7 vCPU-minutes."]}}